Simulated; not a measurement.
{"formula": "HfPdIn", "space_group": "P-62m", "property": "optical response and colour of a metal", "method": {"name": "r²SCAN", "program": "dft", "known_error": "In our tests on 21 metals, its reflectance near 633 nm missed the measured one by 4 percentage points in the median, but by 19 to 28 in copper, TiN and AuAl₂, and in an earlier test by 38 in VN."}, "notes": ["The spectrum is that of independent particles, without local fields or spin–orbit coupling. The free electrons' damping isn't calculated, but taken as 0.1 eV. The transitions between bands are smeared by 0.1 eV, and their lifetimes, which would smooth peaks and dips, are left out.", "A reflectance is a flat surface's at normal incidence, and the colour is that of its mirror reflection in daylight. They and ε are means over polarisations. The film is free-standing and has that mean ε, and the sunlight is AM1.5G. The sphere is far smaller than the wavelength, and a value for a range is a mean over photon energy.", "The lowest plasmon is taken as the first energy at which ε₁ rises through zero with an ε₂ under 2, or under 5 if that zero is sharp. The strongest peak of energy loss can lie far higher. Over 8 eV ε₁ often grazes zero, so the plasmon can be many eV wide, and another zero could have counted. Its energy hasn't been tested against measurement."], "caution": "Some of these results are doubtful; see the notes after them.", "structure": {"cell": {"a": 7.489, "c": 3.529}, "sites": [["Hf", "3f", 0.3971, 0, 0], ["Pd", "1a", 0, 0, 0], ["Pd", "2d", "1/3", "2/3", 0.5], ["In", "3g", 0.7299, 0, 0.5]], "relaxed_in": "r²SCAN", "starting_structure": "a calculated one from the Alexandria database"}, "values": {"unscreened_plasma_energy_of_free_electrons_eV": 2.53, "least_unscreened_plasma_energy_over_polarisations_eV": 0.84, "polarisation_of_plasmon_and_onset": "along c", "lowest_plasmon_eV": 12.62, "interband_onset_eV": null, "reflectance_percent": {"450 nm": 50, "550 nm": 57, "633 nm": 53, "650 nm": 54}, "permittivity_at_633_nm": {"ε1": 8.4, "ε2": 25}, "interband_ε2": {"0.5 eV": 9.5, "0.75 eV": 23, "1 eV": 33, "1.25 eV": 26, "1.5 eV": 26, "2 eV": 25, "3 eV": 15, "5 eV": 11}, "colour_CIELAB": {"L*": 79, "a*": -4, "b*": 5, "C*": 6}, "sunlight_absorbed_by_an_opaque_piece_percent": 46, "daylight_through_a_10_nm_film_percent": 17, "width_of_hyperbolic_range_eV": 0.31, "absorption_of_a_small_sphere_in_water_um2_per_um3": {"400 to 700 nm": 13, "700 to 1350 nm": 3.6}, "mean_interband_ε2_from_800_to_2500_nm": 25}, "ground_state": {"method": "r²SCAN", "program": "dft", "energy_above_hull_meV_per_atom": 9, "magnetic_order": "none"}, "notes_on_the_results": {"notes": ["The free electrons' plasma energy is 2.53 eV (0.8 across c and 4.2 along c). The plasmon is given for light polarised along c, where the crystal conducts best. That polarisation's ε₁ first rises through zero at 0.67 eV, but with an ε₂ of 9.9 that is too damped to count as a plasmon. The lowest zero that is sharp, or has little loss, is the plasmon at 12.62 eV.", "Up to 8 eV, the mean ε₂ of the transitions between bands has a local peak of 33 at 1.0 eV. For light polarised along c, the ε₂ of the transitions between bands is already over 1 at 0.3 eV, the lowest energy that is looked at, so no onset is given. A clear window, in which it stays under 1 just above the plasmon, is looked for only where the plasmon lies under 5 eV.", "At 633 nm, depending on the polarisation, it reflects 55% across c and 49% along c, a contrast of 6 points.", "The absorption of a small sphere of it in water has no strong, clear peak between 0.5 and 5 eV, but rises to 49 μm² per μm³ by 5 eV. The sphere's plasmon needs ε₁ near −3.5 and a small ε₂.", "From 0.3 eV, the lowest energy that is looked at, to 0.61 eV the crystal is hyperbolic: ε₁ is negative for one polarisation and positive for another, and in both larger in size than ε₂. The loss matters least at 0.38 eV, where ε is 39 + 11i across c and −84 + 33i along c. Its upper end is set by the negative ε₁, and just beyond it ε is −9.2 + 11i along c.", "Its free electrons move almost only along one direction. Such a metal often opens a gap by a Peierls distortion, which needs a larger cell or less symmetry than the relaxation allows.", "The remaining notes are on the crystal's structure and ground state.", "The crystal lies 9 meV per atom above another structure of this formula, one built by analogy with a form of HfPdGa, in space group P-62c."]}, "run_times": {"this_property": ["r²SCAN single point with independent-particle optics (9 atoms, 432 k-points, 167 bands, k·p interpolation between the k-points): 3.8 min on 4 vCPUs (Intel Xeon)."]}}